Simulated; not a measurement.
{"formula": "AuTiS2", "space_group": "P6_3/mmc", "property": "magnetic ground state among collinear orders", "method": {"name": "r²SCAN", "program": "dft", "known_error": "On insulators without a U in our tests, it told rightly whether a magnet has a net moment or is an antiferromagnet in 124 of 135, missed measured ordered moments by 0.4 μB on average, and gave an order to 9 of 22 that really have none. Its competing phases and elements may have used any of our builds. Put on one zero, their energies agreed within 0.13 meV per atom in nine of ten, but about one magnetic run in fifty ended in another state."}, "notes": ["The moments are spins alone, and a site's is that within a sphere whose radius is about 0.4 of its atom's shortest bond.", "The values with spin–orbit coupling rest on a further run, with no atom moved and the spins started along c. All the others leave it out."], "caution": "Some of these results are doubtful; see the notes after them.", "structure": {"cell": {"a": 3.422, "c": 15.038}, "sites": [["Au", "2a", 0, 0, 0], ["Ti", "2c", "1/3", "2/3", 0.25], ["S", "4e", 0, 0, 0.1534]], "relaxed_in": "r²SCAN", "starting_structure": "a calculated one from the Alexandria database"}, "values": {"magnetic_order": "antiferromagnetic", "kind_of_order_is_decided_in_this_method": true, "net_moment_μB_per_formula_unit": 0.0, "site_moments_μB": {"Ti": [0.66, -0.66]}, "with_spin_orbit": {"sizes_of_spin_moments_μB": {"Ti": 0.66}}, "without_it_on_the_same_k_points": {"sizes_of_spin_moments_μB": {"Ti": 0.66}}, "list_of_orders": [{"order": "the ground state's order (spins opposed in none of the Ti–Ti pairs at 3.42 Å and all at 7.77 Å)", "energy_meV_per_magnetic_atom": -17.8}, {"order": "spins opposed in none of the Ti–Ti pairs at 3.42 Å and half at 7.77 Å", "energy_meV_per_magnetic_atom": -10.6}, {"order": "parallel spins", "energy_meV_per_magnetic_atom": 0}, {"order": "spins opposed in 1/3 of the Ti–Ti pairs at 3.42 Å and 1/6 at 7.77 Å (0.3 to 0.7 μB on Ti)", "energy_meV_per_magnetic_atom": 32}]}, "ground_state": {"method": "r²SCAN", "program": "dft", "energy_above_hull_meV_per_atom": 49}, "notes_on_the_results": {"notes": ["By their coarse meshes of k-points, the list's energies can be several meV off.", "Spins are parallel out to 6.84 Å, and opposed in all of the Ti–Ti pairs at 7.77 Å and in all at 8.49 Å. The spins form alternating (001) layers, 7.5 Å apart.", "This is the lowest state found from nine collinear starts. The list's distances and energies, per Ti, are from rougher runs with fewer k-points, on the structure relaxed from parallel spins. With the full k-points, and relaxed only where that promised a gain, this state lies 19.4 meV per Ti below parallel spins. Relaxing this order promised next to no gain, so its structure is the one to which the parallel start relaxed. The list leaves out further states, from +76 up.", "Calculated moments can open a gap as narrow as this crystal's in one that is really a metal, as r²SCAN's do in TaSe₂, though a real gap may also be wider."]}}